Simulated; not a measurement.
{"formula": "ZrGeTe4", "space_group": "Cmc2_1", "property": "a calculation that gave no result", "of": "relaxed structure and ground state", "method": {"name": "AM05", "program": "VASP 6.6.1", "in_general": "The crystal is relaxed with density functional theory in VASP, a plane-wave PAW code, using AM05, a GGA functional, with spin. DFT starts from a learned potential's guess (PET-MAD or PET-OMat) where that lies near the starting structure, and from the starting structure too where the guess goes far. A few collinear magnetic orders are tried wherever a moment survives, and the relaxation keeps the starting symmetry unless such an order lowers it. All this is at 0 K, for perfectly ordered crystals, without zero-point energy, spin–orbit coupling, a Hubbard U or long-range dispersion forces. VASP gives the energies, forces and stresses, and our own optimiser moves the atoms and the cell, with the stress corrected for the finite cutoff."}, "notes": ["Its times may leave out other runs that it had begun."], "structure": {"relaxed_in": null, "starting_structure": "a measured one from the Crystallography Open Database", "before_relaxation": {"space_group": "Cmc2_1", "cell": {"a": 3.979, "b": 15.93, "c": 10.996}, "sites": [["Zr", "4a", 0, 0.1516, 0], ["Ge", "4a", 0, 0.2722, 0.1904], ["Te", "4a", 0, 0.1187, 0.7267], ["Te", "4a", 0, 0.221, 0.4236], ["Te", "4a", 0, 0.4, 0.6875], ["Te", "4a", 0, 0.4846, 0.4709]]}}, "notes_on_the_results": {"notes": ["The electrons did not reach self-consistency."]}, "run_times": {"this_calculation": ["VASP, AM05 single point (12 atoms, 20 k-points, spin-polarised, light settings): 11 min on 16 vCPUs (AMD EPYC).", "The learned potential PET-OMat, finite-difference Hessian to precondition DFT's relaxation (12 atoms): 10 s on 4 vCPUs (AMD EPYC).", "VASP, AM05 relaxation, with its SCF unconverged, 2 runs (12 atoms, 48 k-points): 1.7 to 2.1 min each on 16 vCPUs (AMD EPYC).", "VASP, check of an input that wasn't run, unfinished, 2 runs: 2 s each on 16 vCPUs (AMD EPYC).", "VASP, AM05 single point, with its SCF unconverged, 2 runs (12 atoms, 20 k-points, spin-polarised, light settings): 12 to 18 min each on 16 vCPUs (Intel Xeon).", "Together these used 12 vCPU-hours."]}}